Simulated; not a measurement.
{"formula": "Ba2CeNpO6", "space_group": "Fm-3m", "property": "relaxed structure and formation energy", "method": {"name": "r²SCAN+U (U = 1 eV on Ce and 1 eV on Np)", "program": "dft", "known_error": "On 18 oxides and halides of Np and Pu in our tests, each left out of the fit of its elements' energies, it missed measured formation enthalpies by 0.04 eV per atom on average, but, partly against estimated enthalpies, it put some halides 0.05 to 0.27 too low."}, "notes": ["A learned potential took the relaxation's first steps, and DFT finished it. No distortion of lower symmetry was looked for, except any that an order of spins or orbitals brings, so the crystal may be unstable against one.", "The values with spin–orbit coupling rest on a further run, with no atom moved and the spins started along c. All the others leave it out.", "The hull is built from a list of measured and predicted phases of these elements, in the same method. Most of those were relaxed by a learned potential and then loosely by DFT, which in a few left the potential's cell as it was.", "The energies of the metals with a U, and of O₂, F₂ and Cl₂, each have a shift that is fitted to measured formation enthalpies.", "The formation energy is relative to bcc Ba, Ce's fitted energy, Np's fitted energy and O₂'s fitted energy.", "Our list of phases has no other structure of this formula, so none was compared.", "The moments on neptunium are the spins alone, without the orbital moment, which opposes the spin and is usually as large or larger. The real moments on neptunium, and their order, may be quite different, or they may vanish.", "Neptunium has no stable isotope, so this crystal is radioactive.", "The formation energy isn't corrected for spin–orbit coupling.", "In our tests on UO₂, CeO₂ and CeF₃, the gap in r²SCAN+U was about 1 to 3 eV too narrow (against the measured gaps in Chen and Kaltsoyannis, J. Phys. Chem. C 126, 11426, 2022; Lukens et al., Chemical Science, 2023; and Itoh et al., Journal of Luminescence, 2009).", "With spin–orbit coupling a gap in r²SCAN+U is usually too narrow, so it needn't be nearer the real one than the gap without.", "r²SCAN+U can choose the wrong magnetic order, or give one to a crystal that really has none."], "caution": "Some of these results are doubtful; see the notes after them.", "values": {"formation_energy_eV_per_atom": -3.42, "energy_above_hull_meV_per_atom": 45, "band_gap_eV": 1.13, "gap_is_direct": true, "least_direct_gap_eV": 1.13, "density_g_per_cm3": 7.08, "volume_Å3_per_atom": 17.55, "magnetic_order": "ferromagnetic", "kind_of_order_is_decided_in_this_method": false, "net_moment_μB_per_formula_unit": 3.0, "band_gap_with_spin_orbit_eV": 0.94, "dimensions_of_bonding": 3, "is_polar": false, "nearest_neighbours_Å": {"Np–O": 2.22, "Ce–O": 2.23, "Ba–O": 3.14}, "neighbours": {"Ba": "12 O at 3.14 Å [BaO₁₂ cuboctahedron]", "Ce": "6 O at 2.23 Å [CeO₆ octahedron]", "Np": "6 O at 2.22 Å [NpO₆ octahedron]", "O": "1 Np at 2.22 Å, 1 Ce at 2.23 Å and 4 Ba at 3.14 Å"}, "shortest_distances_of_other_pairs_Å": {"Ba–Ce": 3.85, "Ba–Np": 3.85}, "lowest_mixture_of_other_formulas": [{"formula": "BaCeO3", "space_group": "Pnma", "share_of_atoms": 0.5, "formation_energy_eV_per_atom": -3.486, "structure_is_from": "the Materials Project"}, {"formula": "BaNpO3", "space_group": "Pnma", "share_of_atoms": 0.5, "formation_energy_eV_per_atom": -3.444, "structure_is_by_analogy": true}], "energy_above_that_mixture_meV_per_atom": 45}, "structure": {"cell": {"a": 8.887}, "sites": [["Ba", "8c", 0.25, 0.25, 0.25], ["Ce", "4a", 0, 0, 0], ["Np", "4b", 0.5, 0.5, 0.5], ["O", "24e", 0.2507, 0, 0]], "relaxed_in": "r²SCAN+U (U = 1 eV on Ce and 1 eV on Np)", "before_relaxation": {"source": "a guess, made by putting other elements into another crystal's structure, and relaxing or resizing it with learned potentials", "space_group": "Fm-3m", "cell": {"a": 8.859}, "sites": [["Ba", "8c", 0.25, 0.25, 0.25], ["Ce", "4a", 0, 0, 0], ["Np", "4b", 0.5, 0.5, 0.5], ["O", "24e", 0.2573, 0, 0]]}}, "notes_on_the_results": {"notes": ["The lowest orders that were compared lie within 1 meV per magnetic atom of each other, so in this method the crystal would order only below about 10 K, if at all, unless other pairs of spins couple more strongly.", "Through its 12 O, Ba shares faces with 6 Ba, 4 Ce and 4 Np, and corners with 12 Ba. Through its 6 O, Ce shares faces with 8 Ba, and corners with 6 Np. Through its 6 O, Np shares faces with 8 Ba, and corners with 6 Ce.", "The relaxed crystal is itself among the listed phases, one built by analogy with a form of Ba₂CePaO₆.", "The magnetic order is undecided, since the lowest states are too close to rank with confidence.", "The gap depends on the order: in r²SCAN+U and on the same k-points, another state, with opposed spins and no net moment, has a gap that is 0.10 eV wider.", "Occupations of the f shells' natural orbitals, out of 1 for each spin, with U = 1 eV on Ce and 1 eV on Np: Ce, majority 0.11 × 3, 0.05 × 3, 0.00 and minority 0.11 × 3, 0.04 × 3, 0.00; Np, majority 0.98 × 3, 0.15 × 3, 0.00 and minority 0.11 × 3, 0.04 × 3, 0.00. These 5f orbitals are found without spin–orbit coupling, which would mix them, so the real states are combinations of them.", "The electrons with a U may settle in several states, and this is the lowest that a search found in this cell.", "The band gap is direct, at L. Both edges of the gap belong to the majority spin."]}, "run_times": {"relaxation_and_ground_state": ["The learned potential PET-OMat, first guess at the structure, which DFT may not use (10 atoms): 9 s on 4 vCPUs (Intel Xeon).", "r²SCAN+U single point, 10 runs: from 13 s (10 atoms, 3×3×3 k-mesh, spin-polarised, light settings) to 2.8 min (10 atoms, 4×4×4 k-mesh, spin-polarised) on 4 vCPUs (Intel Xeon), summing to 8.0 min.", "r²SCAN+U single point (20 atoms, 108 k-points, spin-polarised): 38 s on 16 vCPUs (Intel Xeon).", "r²SCAN+U search for the lowest filling of the orbitals, 2 runs (10 atoms, 16 k-points, spin-polarised, light settings): 9 to 17 s each on 4 vCPUs (Intel Xeon).", "r²SCAN+U relaxation (10 atoms, 5×5×5 k-mesh, spin-polarised, 6 steps): 2.0 min on 4 vCPUs (Intel Xeon).", "r²SCAN+U single point with band energies, 4 runs (10 atoms, spin-polarised): from 20 s (4×4×4 k-mesh, bands at 10 k-points) to 75 s (6×6×6 k-mesh, bands at 32 k-points) on 4 vCPUs (Intel Xeon), summing to 2.7 min.", "r²SCAN+U+SOC single point with band energies (10 atoms, 4×4×4 k-mesh, bands at 10 k-points): 2.4 min on 4 vCPUs (Intel Xeon).", "r²SCAN+U+SOC single point with band energies (10 atoms, 4×4×4 k-mesh, with a search for the band edges over many further k-points): 2.2 min on 16 vCPUs (Intel Xeon).", "Together these used 1.8 vCPU-hours."]}}